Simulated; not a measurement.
{"title": "A matched pair for the selective deposition of Ru: RuCp₂, with no inhibitor, on Cl-terminated Si and on SiO₂", "precursor": "RuCp₂ [bis(cyclopentadienyl)ruthenium]", "co-reactant": "H₂ [hydrogen]", "series": ["Selective deposition: RuCp₂ [bis(cyclopentadienyl)ruthenium], with no inhibitor, on two surfaces. The first is each member in turn, and the second is amorphous SiO₂ with 4.1 OH per nm²", "Selective deposition: each precursor, with no inhibitor, on two surfaces. The first is Si(100)-(2×1), with one Cl on each dimer atom, and the second is amorphous SiO₂ with 4.1 OH per nm²"], "method": "Plane-wave PAW DFT, on periodic slabs. Learned potentials quenched any glass and proposed the poses and paths, and r²SCAN+rVV10 refined the lowest, so it gives the structures, bond lengths and charges. The other functionals' energies are single points on those structures, with hybrids only where the slab has a gap. A lower pose or path may exist, and only a few sorts of first reaction were searched.", "known_errors": "Such calculations failed our test of whether they predict a measured selectivity. A kinetic rule, which we fixed beforehand, turned their energies into a call of growth on one surface, on the other, or with no selectivity. It was right for 22 of 50 published cases (44%), where always saying “no selectivity” is right for 25. Of the 25 selective cases it got 6 and had 3 backwards, and it called 9 of the other 25 selective. Where all the functionals agreed it was right for 19 of 38. On 24 further cases it got 11, as does that same guess. This tests the slabs, the energies and that rule together, and says nothing of any one energy's accuracy. The simpler comparisons of rates that are given here weren't tested themselves, and neither they nor the methods' agreement should be read as a forecast of whether or where a film grows. Each surface is one small, ideal patch, which is taken to stay as it is. A rate is that of the most reactive site that was found, however scarce, so a face with few such sites can seem as reactive as one with many. Steps, grain boundaries, dirt, later reactions, the precursor's decomposition in the gas and the growth of nuclei are left out, so a ratio of first steps' rates isn't a film's selectivity. This method's transition states missed our check against measurements: r²SCAN+rVV10 put 18 of 19, mostly of small molecules on silicon and metals, lower against the gas than experiments do, and was off by 0.38 eV on average (76% of their mean size, or 3.7 decades in a rate at 250 °C), and rev-vdW-DF2 by 0.30 eV (59%). A second check judged r²SCAN+rVV10's mean errors by pass marks that we fixed beforehand. Its measurements are mostly of small molecules, and its desorptions mostly of weakly bound ones, near 200 K. The 55 free-energy barriers to desorption from metals were 22% off, mostly too high, which passes, but is no better than guessing one value for all (rev-vdW-DF2 was 30% off, mostly too low, and misses). Without Au and Ag r²SCAN+rVV10's error is 32%, which would miss. The 31 on bare oxides and graphite were 18% off, which passes (rev-vdW-DF2 was 29% off, and misses). The 20 prefactors of desorption were 1.5 decades off, mostly too high, which only just passes, but is no better than guessing one value for all. The 16 free-energy barriers to a first reaction on metals were 26% off, mostly too low, which misses (rev-vdW-DF2 was 26% off, mostly too low, and misses). The 14 free-energy barriers to a layer's decomposition on metals were 51% off, mostly too high, which misses, and is no better than guessing one value for all (rev-vdW-DF2 was 50% off, and misses). The worst was four times too high, in a perfect layer that left its fragments no free site, and 3 more layers gave no value. The 10 chances that a precursor reacts at a collision were 4.2 decades off, too high in 8, which misses, and is no better than guessing one value for all (rev-vdW-DF2 was 4.0 decades off, too high in 8, and misses). About half of those references are our estimates from the dose that saturates a face, whereas the calculation is for its best site. The 12 chances that H₂ or CH₄ reacts at a collision with a metal were 1.6 decades off, too high in 12, which passes (rev-vdW-DF2 was 1.0 decades off, too high in 10, and passes). The 43 full layers' densities were 27% off, which misses. On metals the outcome was right for 42 of 43 molecules that react on heating, and 18 of 27 that leave whole, which misses. Another 5 of its slowest cases hadn't ended. No rate was checked for a precursor of Mo, Ru or Hf, on a native oxide, or for any precursor on a layer. The SiO₂ slab isn't in its lowest form. The values here count from the slab as it was prepared, unless they say otherwise.", "definitions": "Energies are electronic ones, in eV, with no zero-point term. A binding energy, a top and a reaction energy count from the surface and the molecule apart, and are negative where they lie lower. A reaction's top is its highest saddle, or what stands in for one, and its products may lie higher still. Its barrier is that top above the whole molecule's bound state, as it's given. No barrier was searched between that state and the gas or a path's start, so the desorption barrier is taken as the binding's size. A reaction's values are those of the site where its path was followed, and its product may lie lower at another. A table of the fastest reaction's rates takes each method's own fastest at each temperature. A star marks what is bound to the surface, and ·H a molecule or ligand that has taken up a hydrogen.", "rates": {"about": "Rates are by transition-state theory, from each named method's energies on r²SCAN+rVV10's structures, with a value for each temperature. The spread is the range of the methods' logarithms. rev-vdW-DF2 and optB88-vdW are close kin, so their agreement shows little. Gases are ideal, with their translation, rigid rotation, symmetry number and spin. Calculated vibrations are r²SCAN+rVV10's harmonic ones, of the whole molecule and of the surface's light atoms that it engages. A small imaginary one counts as real, and any under 50 cm⁻¹ is raised to that. Estimated vibrations come from a rule of ours, which turns a gas's rigid motions into soft vibrations and is fitted to calculated ones, so their prefactors are only typical ones. On 919 calculated states, most of them outside that fit, it misses the free energy's thermal part by 12% on average (about 13-fold in a rate at 280 °C), and by far more with bulky ligands, so it's shifted to match a like calculated state where there is one. Every site is taken to cover 0.2 nm², to match the calculated one, to ignore its neighbours and to trap each molecule that strikes it while it's empty. Desorption follows from that by detailed balance. “At once” marks a constant over kT/h, about 10¹³ s⁻¹, where this theory fails and no spread is given. A reaction's rate is how fast an unreacted site is converted for good, if that were its only reaction. A product can fall back until its by-product leaves, or until a further step uses it up, which is assumed to take a second. Only the time that a site spends unreacted is counted, so a rate can exceed that step's. The rate includes the wait for a molecule, so it can't exceed the collisions, and methods that all reach that limit may still differ on the barrier. Tunnelling, other conformers and a weakly bound molecule's free gliding are left out, so the spread isn't the whole error. These are single steps on an ideal face, and not rates of growth.", "celsius": [150, 250, 350], "pressures_Pa": {"precursor": 10, "co-reactant": 100}}, "surfaces": {"Cl-terminated Si": {"is": "Si(100)-(2×1), with one Cl on each dimer atom", "slab's_band_edges_from_the_vacuum_eV": {"r²SCAN+rVV10": {"highest_filled": -6.22, "lowest_empty": -4.71}, "HSE06-D3(BJ)": {"highest_filled": -6.55, "lowest_empty": -4.6}}}, "SiO₂": {"is": "amorphous SiO₂ with 4.1 OH per nm²", "note": "This is one patch of 1.5 nm² of one glass, whose sites differ from each other and from other patches'. It has strained small rings, and hollows about 5 Å deep.", "slab's_band_edges_from_the_vacuum_eV": {"r²SCAN+rVV10": {"highest_filled": -8.15, "lowest_empty": -1.93}, "HSE06-D3(BJ)": {"highest_filled": -9.09, "lowest_empty": -1.75}}}}, "precursor_on_the_clean_surfaces": {"Cl-terminated Si": {"cell": "1.18 nm², 80 atoms before the gas, 2×2 k-points and 510 eV", "whole_molecule": {"shortest_distances_Å": {"its H to the face's Cl": 2.92}, "binding_energy_eV": {"r²SCAN+rVV10": -0.58, "rev-vdW-DF2": -0.5, "optB88-vdW": -0.68, "HSE06-D3(BJ)": -0.57, "spread": "0.18 eV (31%)"}, "vibrations": "calculated", "desorption": {"log10_prefactor_per_second_at_250_C": 16.4, "log10_rate_constant_per_second": {"r²SCAN+rVV10": [10.9, 12.0, 12.7], "rev-vdW-DF2": [11.9, 12.8, "at once"], "optB88-vdW": [9.7, 11.0, 11.9], "HSE06-D3(BJ)": [11.0, 12.1, 12.7], "spread": [2.2, 1.8, null]}}}, "fastest_reaction_by_r²SCAN+rVV10_at_250_C": {"equation": "RuCp₂ → Ru(C₅H₅)* + C₅H₅*, opening one of the face's Si–Si bonds (one of its paths)", "doubts": ["Some of these results are doubtful; see the notes after them."], "sort": "scission of its Ru–C₅H₅ bond", "lengths_at_its_top_Å": {"Ru–C, parting": 3.33, "Ru–Si, forming": 2.35, "C–Si, forming": 1.93}, "barrier_eV": {"r²SCAN+rVV10": 4.54, "rev-vdW-DF2": 4.26, "optB88-vdW": 4.23, "HSE06-D3(BJ)": 4.67, "spread": "0.44 eV (10%)"}, "top_eV": {"r²SCAN+rVV10": 3.97, "rev-vdW-DF2": 3.76, "optB88-vdW": 3.55, "HSE06-D3(BJ)": 4.09, "spread": "0.54 eV (14%)"}, "reaction_energy_eV": {"r²SCAN+rVV10": 2.4, "rev-vdW-DF2": 2.22, "optB88-vdW": 2.1, "HSE06-D3(BJ)": 2.44, "spread": "0.34 eV (14%)"}, "vibrations": "calculated", "log10_prefactor_per_second_at_250_C": 11.7, "notes_on_the_results": {"doubts": ["One of its bonds parts where no saddle was located, so its saddle is that of another stage."]}}, "log10_rate_of_the_fastest_reaction_per_site_per_second": {"r²SCAN+rVV10": [-49.1, -39.8, -33.8], "rev-vdW-DF2": [-46.6, -37.9, -32.2], "optB88-vdW": [-44.1, -35.8, -31.0], "HSE06-D3(BJ)": [-48.7, -41.1, -34.6], "spread": [5.0, 5.3, 3.6]}, "other_reactions": [{"equation": "RuCp₂ → Ru(C₅H₅)* + C₅H₅*, opening one of the face's Si–Si bonds (one of its paths)", "r²SCAN+rVV10": {"top_eV": 3.2, "reaction_energy_eV": 2.97}, "notes_on_the_results": {"doubts": ["At 250 °C its product mostly falls back."]}}]}}, "co_reactant_on_what_the_precursor_leaves_at_250_C": {"SiO₂": {"the_fragment": "It's the product of O–H* + RuCp₂ → O–Ru(C₅H₅)* + CpH. The fragment is taken as given. An atom that is called the face's may be the fragment's.", "cell": "1.45 nm², 111 atoms before the gas, 1×1 k-points and 540 eV", "whole_molecule": {"shortest_distances_Å": {"its H to the face's Ru": 1.76}, "its_most_stretched_bond": "H–H, by 13%", "bader_charge_of_the_bound_molecule_e": -0.02, "binding_energy_eV": {"r²SCAN+rVV10": -0.39, "rev-vdW-DF2": -0.32, "optB88-vdW": -0.32, "HSE06-D3(BJ)": -0.38, "ωB97M-V": -0.4, "spread": "0.08 eV (21%)"}, "vibrations": "calculated", "desorption": {"log10_prefactor_per_second_at_250_C": 15.2, "log10_rate_constant_per_second": {"r²SCAN+rVV10": [11.8, 12.4, 12.9], "rev-vdW-DF2": [12.6, "at once", "at once"], "optB88-vdW": [12.6, "at once", "at once"], "HSE06-D3(BJ)": [11.9, 12.5, 13.0], "ωB97M-V": [11.7, 12.3, 12.8], "spread": [0.9, null, null]}}}, "fastest_reaction_by_r²SCAN+rVV10_at_250_C": {"equation": "Ru(C₅H₅)* + H₂ → RuH* + CpH", "doubts": ["Some of these results are doubtful; see the notes after them."], "sort": "transfer of its hydrogen to the fragment's C₅H₅", "lengths_at_its_top_Å": {"H–H, parting": 3.1, "H–C, forming": 1.1, "Ru–H, forming": 1.58}, "barrier_eV": {"r²SCAN+rVV10": 1.33, "rev-vdW-DF2": 1.29, "optB88-vdW": 1.24, "HSE06-D3(BJ)": 1.42, "ωB97M-V": 1.52, "spread": "0.28 eV (21%)"}, "top_eV": {"r²SCAN+rVV10": 0.94, "rev-vdW-DF2": 0.97, "optB88-vdW": 0.92, "HSE06-D3(BJ)": 1.04, "ωB97M-V": 1.13, "spread": "0.21 eV (22%)"}, "reaction_energy_with_the_by_product_in_the_gas_eV": {"r²SCAN+rVV10": 4.0, "rev-vdW-DF2": 4.14, "optB88-vdW": 4.1, "HSE06-D3(BJ)": 3.87, "ωB97M-V": 3.74, "spread": "0.40 eV (10%)"}, "the_same_with_the_product_settled_to_a_lower_form_which_the_rates_do_not_use_eV": {"r²SCAN+rVV10": 2.6, "rev-vdW-DF2": 2.95, "optB88-vdW": 2.92, "HSE06-D3(BJ)": 2.49, "ωB97M-V": 2.49, "spread": "0.46 eV (18%)"}, "desorption_barrier_of_the_by_product_eV": {"r²SCAN+rVV10": 4.0, "rev-vdW-DF2": 4.05, "optB88-vdW": 4.04, "HSE06-D3(BJ)": 3.75, "ωB97M-V": 3.51, "spread": "0.54 eV (14%)"}, "vibrations": "calculated", "log10_prefactor_per_second_at_250_C": 12.4, "notes_on_the_results": {"doubts": ["By r²SCAN+rVV10 at 250 °C its product mostly falls back, so its rate rests on the assumed further step, and would be higher if that is quicker.", "Another proposed path, which might be lower, came to nothing in DFT."]}}, "log10_rate_of_the_fastest_reaction_per_site_per_second": {"r²SCAN+rVV10": [-12.3, -11.9, -11.7], "rev-vdW-DF2": [-13.2, -12.7, -12.3], "optB88-vdW": [-12.9, -12.4, -12.1], "HSE06-D3(BJ)": [-13.6, -12.9, -12.5], "ωB97M-V": [-15.0, -14.1, -13.5], "spread": [2.7, 2.2, 1.8]}, "other_reactions": [{"equation": "Ru(C₅H₅)* + H₂ → RuH(C₅H₅)* + H*, with that H on an atom that held the fragment", "r²SCAN+rVV10": {"top_eV": 0.51, "reaction_energy_eV": 0.4}, "notes_on_the_results": {"doubts": ["At 250 °C its product mostly falls back."]}}]}}, "comparison": {"about": "These are calculated steps on ideal slabs, and no forecast of whether or where a film grows, even where the methods agree. A rule that we built on such steps called 22 of 50 published cases of selective deposition rightly (44%), where always saying “no selectivity” gets 25. What follows comes from the same states as the rates above. The precursor's uptake is how often an empty site gains it for at least a second. Where the bound molecule stays that long, every collision is assumed to count, less any that a calculated saddle before that state turns back. Otherwise it's the collisions times the chance of its likeliest reaction that leaves its central atom there. It has a range where a product can fall back or carry that atom off, or where the whole molecule, if it ignored its neighbours, would fill most sites but leaves within a second, as the further step that uses that state up takes a second or no time. Where r²SCAN+rVV10 has a by-product leave within that second, its calculated exit is the further step, and gives no range.", "log10_of_the_precursor's_uptake_on_Cl-terminated Si_over_that_on_SiO₂": {"r²SCAN+rVV10": ["-40.9 to -27.0", "-29.4 to -22.0", "-25.7 to -19.3"], "rev-vdW-DF2": ["-37.8 to -25.1", "-27.5 to -20.7", "-24.2 to -18.2"], "optB88-vdW": ["-39.9 to -26.2", "-28.4 to -21.1", "-25.5 to -18.6"], "HSE06-D3(BJ)": ["-38.4 to -24.6", "-30.6 to -20.9", "-26.5 to -18.3"], "spread": [3.1, 3.1, 2.3]}, "at_250_C": "By r²SCAN+rVV10, on Cl-terminated Si the precursor is taken up by reacting (RuCp₂ → Ru(C₅H₅)* + C₅H₅*, opening one of the face's Si–Si bonds (one of its paths)), at under 10^-10 s⁻¹. On Cl-terminated Si part of that reaction's way has no calculated top, so the rate may be too high. On SiO₂ the precursor is taken up by reacting (O–H* + RuCp₂ → O–Ru(C₅H₅)* + CpH), at under 10^-10 s⁻¹. Its calculated uptake is at least tenfold faster on SiO₂ by all 4 methods. It's under 10^-4 s⁻¹ on both by all 4 methods."}, "run_times": {"about": "Measured hours of all the calculations that this pair draws on, most of which other records share. A card is a GPU.", "programs": ["dft", "dft", "PET-MAD-S 1.6.0", "simple-dftd3 1.7"], "r²SCAN+rVV10": {"core_hours": 434.49}, "rev-vdW-DF2": {"core_hours": 14.86}, "optB88-vdW": {"core_hours": 19.21}, "HSE06-D3(BJ)": {"core_hours": 107.56, "card_hours": 0.06}, "ωB97M-V": {"core_hours": 95.82, "card_hours": 0.15}, "searches, and other runs": {"core_hours": 129.16, "card_hours": 0.16}}}